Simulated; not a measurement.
{"formula": "BiZnInS4", "space_group": "Imma", "property": "Seebeck coefficient against doping and temperature", "of": {"carriers": "electrons"}, "method": {"name": "Boltzmann equation at a constant relaxation time, on HSE06's bands with spin–orbit coupling, as our own script fitted them to its levels and r²SCAN's", "program": "The DFT code and BoltzTraP2 26.3.1", "known_error": "In our tests on 16 doped crystals with gaps under 1 eV in r²SCAN, it missed 66 measured coefficients by 20 μV/K in the median, and nine in ten by under 70."}, "notes": ["BoltzTraP2 interpolated the bands from 408 k-points that symmetry leaves distinct, and misses further points near the edges by about 1 meV.", "Each mass is that of one parabolic band with as many electrons and the same conductivity or Seebeck coefficient.", "The values without an axis are for grains of all orientations side by side.", "While one sign of carrier conducts, the coefficient depends on how the relaxation time changes with energy, and not on its length. The second set of values has scattering in proportion to the density of states, which in doped crystals missed measurements by more, nearly always falling short, and sometimes had the wrong sign.", "Doping only moves the Fermi level in the static crystal's bands, which is crude at 10²¹ per cm³. Phonon drag and polarons are left out, and whether the crystal can be so doped or so heated isn't calculated."], "caution": "Some of these results are doubtful; see the notes after them.", "values": {"net_doping_per_cm3": [1e+18, 1e+19, 1e+20, 1e+21], "seebeck_coefficient_microvolt_per_K": {"300 K": [-316, -137, -47, null], "600 K": [-410, -221, -90, null], "900 K": [-474, -283, -131, null]}, "seebeck_coefficient_with_scattering_by_density_of_states_microvolt_per_K": {"300 K": [-270, -101, -11, null], "600 K": [-354, -166, -31, null], "900 K": [-404, -211, -54, null]}, "seebeck_coefficient_by_axis_microvolt_per_K": {"a": {"300 K": [-314, -136, -42, null], "600 K": [-406, -216, -82, null], "900 K": [-466, -274, -119, null]}, "b": {"300 K": [-314, -135, -48, null], "600 K": [-408, -218, -92, null], "900 K": [-473, -283, -135, null]}, "c": {"300 K": [-324, -144, -54, null], "600 K": [-421, -231, -100, null], "900 K": [-488, -297, -142, null]}}, "conductivity_over_relaxation_time_1e18_per_ohm_m_s": {"300 K": [0.11, 1.1, 10, null], "600 K": [0.11, 1.1, 9.9, null], "900 K": [0.11, 1.0, 9.5, null]}, "conductivity_over_relaxation_time_by_axis_1e18_per_ohm_m_s": {"a": {"300 K": [0.15, 1.5, 12, null], "600 K": [0.14, 1.4, 12, null], "900 K": [0.13, 1.3, 11, null]}, "b": {"300 K": [0.11, 1.1, 9.5, null], "600 K": [0.11, 1.0, 9.4, null], "900 K": [0.1, 1.0, 9.2, null]}, "c": {"300 K": [0.078, 0.8, 8.4, null], "600 K": [0.08, 0.81, 8.4, null], "900 K": [0.081, 0.81, 8.2, null]}}, "undoped_seebeck_coefficient_microvolt_per_K": {"900 K": -398}, "undoped_seebeck_coefficient_with_scattering_by_density_of_states_microvolt_per_K": {"900 K": -654}, "undoped_seebeck_coefficient_by_axis_microvolt_per_K": {"a": {"900 K": -481}, "b": {"900 K": -294}, "c": {"900 K": -408}}, "undoped_conductivity_over_relaxation_time_1e18_per_ohm_m_s": {"900 K": 0.0063}, "undoped_conductivity_over_relaxation_time_by_axis_1e18_per_ohm_m_s": {"a": {"900 K": 0.0075}, "b": {"900 K": 0.0065}, "c": {"900 K": 0.0048}}, "undoped_carriers_of_each_sign_per_cm3": {"900 K": 4.8e+16}, "fermi_level_above_the_conduction_band_bottom_eV": {"300 K": [-0.03, 0.06, 0.28, null], "600 K": [-0.11, 0.02, 0.26, null], "900 K": [-0.22, -0.03, 0.24, null]}, "conductivity_mass_in_electron_masses": {"300 K": [0.25, 0.25, 0.28, null], "600 K": [0.26, 0.26, 0.28, null], "900 K": [0.27, 0.27, 0.3, null]}, "seebeck_mass_in_electron_masses": {"300 K": [0.25, 0.25, 0.34, null], "600 K": [0.26, 0.27, 0.34, null], "900 K": [0.29, 0.3, 0.36, null]}, "highest_power_factor_over_relaxation_time_1e10_W_per_m_K2_s": {"300 K": 2.3, "600 K": 8.9, "900 K": 21}, "doping_at_that_power_factor_per_cm3": {"300 K": 1e+20, "600 K": 4e+20, "900 K": 4e+20}, "seebeck_coefficient_at_that_power_factor_microvolt_per_K": {"300 K": -43, "600 K": -55, "900 K": -81}, "with_a_coefficient_of_at_least_100_microvolt_per_K": {"highest_power_factor_over_relaxation_time_1e10_W_per_m_K2_s": {"300 K": 2.1, "600 K": 7.6, "900 K": 18}, "doping_at_that_power_factor_per_cm3": {"300 K": 1e+19, "600 K": 7e+19, "900 K": 2e+20}, "seebeck_coefficient_at_that_power_factor_microvolt_per_K": {"300 K": -137, "600 K": -101, "900 K": -100}}, "gap_of_these_bands_eV": 1.2}, "structure": {"cell": {"a": 7.667, "b": 7.771, "c": 10.941}, "sites": [["Bi", "4c", 0.25, 0.25, 0.25], ["Zn", "4e", 0, 0.25, 0.6277], ["In", "4a", 0, 0, 0], ["S", "8h", 0, 0.0084, 0.7586], ["S", "8i", 0.2382, 0.25, 0.9949]], "relaxed_in": "r²SCAN", "starting_structure": "a calculated one from the Alexandria database"}, "ground_state": {"method": "r²SCAN", "program": "dft", "energy_above_hull_meV_per_atom": 71, "magnetic_order": "none"}, "notes_on_the_results": {"notes": ["The bands are r²SCAN's, corrected by a fit to HSE06's own levels at 36 k-points. Near the edges the fit misses a point that is left out of it by about 2 meV, on average.", "The bands have a gap of 1.20 eV, against a gap of 0.79 eV in r²SCAN with spin–orbit coupling.", "Within 0.3 eV of their bottom, the conduction bands have minima at Γ (one valley) and at Γ (one valley, 0.23 eV higher).", "The undoped values hang on the gap, and the coefficient above all on the assumption that electrons and holes have the same relaxation time. At 900 K they hold only for a perfect crystal, since a real one's defects can outnumber so few carriers. At 300 and 600 K the gap is too wide for the sums to give them.", "A null Seebeck coefficient at one doping is where the Fermi level would lie over 0.5 eV beyond the gap, which wasn't calculated.", "The highest power factor is sought among the dopings of 10¹⁷ to 10²¹ per cm³ that give the coefficient the carriers' own sign, and leave the Fermi level within 0.5 eV of the gap. At 600 and 900 K it is still rising at one of those limits. At 300, 600 and 900 K its coefficient is under 100 μV/K in size, so the carriers' own conduction of heat would leave a poor thermoelectric.", "The remaining notes are on the crystal's structure and ground state.", "Spin–orbit coupling narrows the gap in r²SCAN little, if at all. In our tests on such compounds of Pb, Bi or Po, that gap was typically 20 to 30% narrower than HSE06's, which may itself be too wide."]}, "run_times": {"this_property": ["r²SCAN+SOC single point with band energies, 8 runs (14 atoms, 72 k-points): from 20 s (bands at 6 k-points) to 85 s (bands at 85 k-points) on 16 vCPUs (Intel Xeon), summing to 6.3 min.", "Gaussian-process model of a hybrid's correction to the bands, 3 runs: 1 s each on 4 vCPUs (AMD EPYC), summing to 3 s.", "HSE06+SOC single point with band energies, 2 runs (14 atoms, 16 k-points, light settings): 79 s (bands at 18 k-points) and 3.1 min (bands at 12 k-points) on 16 vCPUs.", "BoltzTraP2, band interpolation and Boltzmann transport (14 atoms, 9 bands, 408 irreducible k-points): 3 s on 4 vCPUs (AMD EPYC).", "BoltzTraP2, band interpolation and search for valleys (14 atoms, 9 bands, 408 irreducible k-points): 2 s on 4 vCPUs (AMD EPYC).", "Together these used 2.9 vCPU-hours."]}}